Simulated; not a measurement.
{"film": "amorphous In–Zn oxide (In:Zn = 1:2)", "defect": "none", "method": "Plane-wave PAW DFT in VASP 6.6.1, with the potentials In_d, Ga_d_GW, Zn, O and H, at 450 eV, in a periodic amorphous cell of about 72 metal atoms, made self-consistent at the one k-point (¼, ¼, ¼). Each run begins with a rough one in PBEsol, which in a charged cell gives a BRMIX warning, as it starts from neutral atoms. Every run is a single point at a structure that r²SCAN relaxed in our DFT code, in a cell that a learned potential had quenched. r²SCAN and LAK are meta-GGAs, and HSE06 is a screened hybrid. A shift is a core electron's binding energy, as XPS sees it, less its element's mean in the perfect cell. An initial-state shift has no hole, and is that of the depth of r²SCAN's 1s level, for the metals too. A shift with the hole comes from the cost in total energy of taking an electron from one atom's O 1s, In 3d, Ga 2p or Zn 2p shell and out of the cell, while the valence electrons relax, without spin, and the atoms and the other core electrons are held. That cost less the 1s level's depth is set against its mean over eight O, or two atoms of that metal, drawn at random from the perfect cell, and the difference is added to the initial-state shift. So a cell's drawn atoms of one element have the same mean shift in every method, and the methods' agreement on the metals is partly by construction. The crystals were relaxed in r²SCAN in VASP, and then run likewise. In, Ga and Zn count as bonded to O within 2.65, 2.35 and 2.5 Å, and to H within 2.45, 2.2 and 2.25, and H to O within 1.3.", "film's_making": "The film is modelled by 7 cubic, periodic and stoichiometric cells of 156 atoms, with no surface and no hydrogen of their own. A learned potential cooled each from a melt, at 10 K/ps from 1,900 to 700 K, at no pressure. 1 more of this film's cells was dropped for beginning to crystallise. r²SCAN relaxed the cells to zero pressure, though a cube keeps a shear stress of about 1 GPa, and aged them: it put a vacancy (neutral, and +2) or a proton at each O, or a hydride beside each metal atom, relaxed, undid that and relaxed again, and kept any form that was over 0.04 eV lower with no O–O or metal–metal bond. A wider search can still find lower ones. A sputtered or ALD film isn't made so, and its structure may differ.", "known_errors": "An initial-state shift can have the wrong sign beside a defect: in our first 450 or so defects, r²SCAN's hole added 0.4 to 1.0 eV at a hydroxyl, and took 0.3 to 1.0 eV from a metal with trapped electrons, 0.2 ± 0.1 from a hydride's metal and 0.1 ± 0.2 from an O beside a vacancy. Beside a charged defect that was alone, with no free carriers, the shifts would be roughly 0.2 eV higher for each positive charge and lower for each negative one, which can be 100% of them, and that isn't added. The few drawn atoms leave the zero of the shifts with a hole unsure by about 0.04 eV, or 8% of a shift of 0.5 eV. In five defects' cells, a cutoff of 600 eV or four k-points moved r²SCAN's shifts by at most 0.01 eV, or 2% of their mean size. Between gases, such shifts were within about 5% of those of PySCF with all electrons, though each metal had only two or three gases. No larger cell was tried, and no second code has repeated a film.", "lab_check": "Against hydroxyls' measured O 1s shifts in eight crystalline hydroxides and oxyhydroxides, r²SCAN's were 14% (0.16 eV) off on average, mostly too small, which passes our bar of 25%. LAK's and HSE06's were 12% off. In amorphous InGaZnO₄, ZnGa₂O₄ and ZnAl₂O₄, seven separations of O 1s from a metal's line, less the same in that metal's own oxide, were 92% (0.23 eV) off in r²SCAN, which misses that bar, though the sources themselves scatter by 0.1 to 0.3 eV. The shifts of metal–metal bonds in GaSe and InSe had the right sign and were 33% too small, but are too few for a test. No shift at a vacancy or a hydride was checked.", "series": "XPS shifts: perfect cells of amorphous In–Zn oxide (In:Zn = 1:2)", "cell": {"name": "cell 4", "atoms": "In24 Zn48 O84", "side_Å": 12.48, "film's_density_g/cm³": 6.17}, "atoms": [{"line": "In 3d of atom 4", "neighbours": "O at 2.04, 2.06, 2.10, 2.20 and 2.47 Å; nearest metal Zn at 3.18 Å", "initial-state_shift_in_r²SCAN_eV": 0.16, "shift_with_the_hole_eV": {"r²SCAN": 0.13, "LAK": 0.13, "HSE06": 0.14}}, {"line": "In 3d of atom 13", "neighbours": "O at 2.03, 2.09, 2.11, 2.21 and 2.28 Å; nearest metal Zn at 2.92 Å", "initial-state_shift_in_r²SCAN_eV": -0.07, "shift_with_the_hole_eV": {"r²SCAN": -0.04, "LAK": -0.04, "HSE06": -0.04}}, {"line": "Zn 2p of atom 28", "neighbours": "O at 1.91, 1.95, 1.96 and 2.07 Å; nearest metal Zn at 2.78 Å", "initial-state_shift_in_r²SCAN_eV": -0.04, "shift_with_the_hole_eV": {"r²SCAN": -0.06, "LAK": -0.09, "HSE06": -0.05}}, {"line": "Zn 2p of atom 50", "neighbours": "O at 1.91, 1.99, 2.00 and 2.10 Å; nearest metal Zn at 2.84 Å", "initial-state_shift_in_r²SCAN_eV": 0.05, "shift_with_the_hole_eV": {"r²SCAN": 0.07, "LAK": 0.1, "HSE06": 0.06}}, {"line": "O 1s of atom 87", "neighbours_(and_how_many_O_each_metal_has)": "Zn at 1.92 Å (4 O), Zn at 2.13 Å (5 O), In at 2.19 Å (6 O), In at 2.24 Å (5 O)", "initial-state_shift_in_r²SCAN_eV": 0.08, "shift_with_the_hole_eV": {"r²SCAN": 0.05, "LAK": 0.06, "HSE06": 0.06}}, {"line": "O 1s of atom 88", "neighbours_(and_how_many_O_each_metal_has)": "Zn at 1.88 Å (4 O), In at 2.10 Å (5 O), In at 2.13 Å (5 O)", "initial-state_shift_in_r²SCAN_eV": 0.07, "shift_with_the_hole_eV": {"r²SCAN": 0.08, "LAK": 0.09, "HSE06": 0.09}}, {"line": "O 1s of atom 103", "neighbours_(and_how_many_O_each_metal_has)": "Zn at 1.98 Å (4 O), Zn at 1.99 Å (4 O), Zn at 2.02 Å (4 O), In at 2.15 Å (5 O)", "initial-state_shift_in_r²SCAN_eV": 0.42, "shift_with_the_hole_eV": {"r²SCAN": 0.47, "LAK": 0.46, "HSE06": 0.47}}, {"line": "O 1s of atom 106", "neighbours_(and_how_many_O_each_metal_has)": "Zn at 2.02 Å (5 O), Zn at 2.06 Å (4 O), In at 2.38 Å (6 O), In at 2.41 Å (6 O), In at 2.42 Å (6 O)", "initial-state_shift_in_r²SCAN_eV": 0.15, "shift_with_the_hole_eV": {"r²SCAN": 0.0, "LAK": 0.0, "HSE06": 0.0}}, {"line": "O 1s of atom 107", "neighbours_(and_how_many_O_each_metal_has)": "Zn at 1.92 Å (4 O), Zn at 1.93 Å (4 O), In at 2.08 Å (6 O)", "initial-state_shift_in_r²SCAN_eV": -0.52, "shift_with_the_hole_eV": {"r²SCAN": -0.44, "LAK": -0.42, "HSE06": -0.48}}, {"line": "O 1s of atom 114", "neighbours_(and_how_many_O_each_metal_has)": "Zn at 1.95 Å (4 O), In at 2.09 Å (6 O), Zn at 2.18 Å (5 O), In at 2.19 Å (5 O)", "initial-state_shift_in_r²SCAN_eV": -0.52, "shift_with_the_hole_eV": {"r²SCAN": -0.45, "LAK": -0.46, "HSE06": -0.47}}, {"line": "O 1s of atom 124", "neighbours_(and_how_many_O_each_metal_has)": "Zn at 1.97 Å (4 O), Zn at 1.99 Å (4 O), Zn at 2.09 Å (4 O), In at 2.16 Å (5 O)", "initial-state_shift_in_r²SCAN_eV": 0.16, "shift_with_the_hole_eV": {"r²SCAN": 0.16, "LAK": 0.15, "HSE06": 0.15}}, {"line": "O 1s of atom 135", "neighbours_(and_how_many_O_each_metal_has)": "Zn at 2.00 Å (4 O), In at 2.13 Å (5 O), In at 2.19 Å (6 O), In at 2.20 Å (5 O)", "initial-state_shift_in_r²SCAN_eV": 0.24, "shift_with_the_hole_eV": {"r²SCAN": 0.22, "LAK": 0.21, "HSE06": 0.25}}], "initial-state_shifts_of_all_its_atoms_in_r²SCAN_eV": {"In": {"atoms": 24, "standard_deviation": 0.21, "least": -0.38, "most": 0.48, "mean_by_neighbours,_where_three_or_more_have_them": {"the 14 with 5 O": 0.03, "the 10 with 6 O": -0.04}}, "Zn": {"atoms": 48, "standard_deviation": 0.26, "least": -0.56, "most": 0.76, "mean_by_neighbours,_where_three_or_more_have_them": {"the 38 with 4 O": -0.01, "the 8 with 5 O": -0.15}}, "O": {"atoms": 84, "standard_deviation": 0.29, "least": -0.64, "most": 0.56, "mean_by_neighbours,_where_three_or_more_have_them": {"the 6 with In2Zn": -0.16, "the 27 with In2Zn2": 0.04, "the 4 with In3Zn": 0.06, "the 3 with In4": 0.27, "the 5 with InZn2": -0.46, "the 28 with InZn3": 0.02, "the 6 with Zn4": 0.1}}}, "mean_binding_energy_of_O_1s_less_a_metal_line's,_less_the_same_in_its_crystalline_oxide_eV": {"In 3d, against In₂O₃": {"r²SCAN": -0.08, "LAK": -0.09, "HSE06": -0.14}, "Zn 2p, against ZnO": {"r²SCAN": -0.46, "LAK": -0.44, "HSE06": -0.41}}, "mean_seconds_for_one_hole_on_16_vCPUs,_with_the_last_two_starting_from_r²SCAN's_orbitals": {"the start in PBEsol": 201, "r²SCAN": 356, "LAK": 362, "HSE06": 2010}, "run_times": ["r²SCAN ground state, with core levels and field gradients, in VASP (156 atoms): 675 s on 16 vCPUs (AMD EPYC).", "single points with a core hole in r²SCAN, then LAK, then HSE06, in VASP, 12 runs (156 atoms): 2,143 to 3,834 s each on 16 vCPUs (AMD EPYC, Intel Xeon).", "LAK ground state, with core levels and field gradients, in VASP (156 atoms): 681 s on 16 vCPUs (AMD EPYC).", "HSE06 ground state, with core levels and field gradients, in VASP (156 atoms): 2,983 s on 16 vCPUs (AMD EPYC)."]}